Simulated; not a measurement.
{"material": "HfO2 with Ti on 6.25% of the cation sites, as a (111) film at 0% biaxial strain", "series": ["Fluorite oxides with 2 Ti on cation sites, in a cell of 32 formula units, as a (111) film at 0% strain: the host changes", "HfO2 with 2 X on cation sites, in a cell of 32 formula units, as a (111) film at 0% strain: the element X changes", "HfO2 with n Ti on cation sites, in a cell of 32 formula units, as a (111) film at 0% strain: the number n changes", "HfO2 with 2 Ti on cation sites, in a cell of 32 formula units, as a (111) film: the strain changes"], "method": "Plane-wave PAW DFT in our DFT code, with static nuclei, in a neutral periodic cell of 32 formula units, Hf30Ti2O64. Structures were searched with the learned potential PET-MAD, which also proposed the steps, and relaxed on r²SCAN+rVV10's forces at the k-point (¼, ¼, ¼). Values in r²SCAN, PBEsol and LDA are each relaxed again in that functional, on its own lattice, and HSE06's are single points on the r²SCAN+rVV10 structures. Energies, gaps and charges are taken on four k-points that include Γ, after a search for lower electronic states, which also tries spin in the main method, and in the others if the gap is narrow. A gap is between the last filled and the first empty level there, a defect's included. The smooth cutoff is centred at 570 eV, or 510 eV in HSE06. The film is a bulk cell with no surfaces, whose plane is held at this strain from the same composition's stress-free polar phase (positive is tensile). It can stretch and shear out of that plane. The polar phase's long axis is a, its polar and spacer layers alternate along b, and its polar axis is c. Space groups are those of the pure oxides. The starting state was tested for a plateau by relaxing its atoms further, towards 0.001 eV/Å, and then its cell if they moved, and any fall of over 0.5 meV per formula unit was kept. The reversed states and any minimum on a route weren't tested so. The cations are in one fixed quasi-random arrangement. Coordinations are Hoppe's effective ones, with their weighted bond lengths. The dopants' and vacancies' sites aren't searched again in the reversed state, so it can differ in energy. Uniform reversal is a climbing elastic band on which the rows of anions along c are held in step, as is the ions' net shift along a and b. The atoms are otherwise free. A barrier is its top over the starting state. That top wasn't tested for a second unstable direction, so a lower way may lie beside it. The polarisation is half the charge that a reversal moves along c, by Berry phases. Those phases, and the images' and the reversed state's energies, are at (¼, ¼, ¼). The steepest slope is the field along c at which the band's own path would run downhill throughout. Nothing is relaxed in a field, so it only estimates the intrinsic coercive field. Real films switch by nuclei and moving walls, at lower fields. The free path holds no atoms, and its barrier depends on the cell's size. It was searched with PET-MAD, on which its way between the saddles rests. The other methods have only the saddle that is highest in the main one.", "known_errors": ["The checks against measurements give mean differences, for r²SCAN+rVV10 unless another method is named. Our marks were set beforehand. A value's is in brackets, and changes between compositions or stresses have to be within 50% of their size, with 80% going the right way.", "The polarisation by the tetragonal route, against spontaneous ones inferred from Y-doped HfO2 films: 12% off on 3 values (mark 20%). This met our marks.", "That polarisation, against √3 times the remanent one of (111) HfO2 films with Ce, Y or Zr: 2.1 times as large on 5 values (mark 20%); the changes are 46% off; 2 of 2 go the right way. This missed our marks. A remanent value counts only the part of a film that is polar and switches.", "The steepest slope of a uniform reversal's energy against its polarisation, on the route where it's least, against the coercive fields along c of (111) HfO2 films with Ce, Y or Zr: 7.7 times as large on 5 values (mark 50%). This missed our marks. Films switch by nuclei and moving walls.", "Barriers have no measured values. Other dopants weren't checked, nor the effects of vacancies or strain.", "VASP's r²SCAN+rVV10 differs by 4% on 22 barriers (of 74 meV per formula unit on average).", "In undoped crystals, on 24 barriers (of 106 meV per formula unit on average), the differences from the RPA are 5% for r²SCAN+rVV10, 7% for r²SCAN, 5% for PBEsol, 9% for LDA and 12% for HSE06.", "The free path is searched twice, the second time harder, and the lower sound one is kept. ", "Our DFT code warns that the Berry phases' mesh is coarse, but 2×2×4 k-points changed 15 polarisations by 0.3% at most.", "Another quasi-random arrangement of the dopants changed 48 uniform barriers by 11% on average, and 37 meV per formula unit at most."], "starting_state": {"r²SCAN+rVV10": {"a_b_c_A": [5.224, 4.996, 5.027], "volume_per_cation_site_A3": 32.8, "by_element": {"Ti": {"coordination": 6.0, "bond_A": 2.022, "bader_charge_e": 2.36}, "Hf": {"coordination": 6.8, "bond_A": 2.129, "bader_charge_e": 2.73}, "O": {"coordination": 3.4, "bond_A": 2.12, "bader_charge_e": -1.35}}, "mean_anion_shifts_from_fluorite_A": {"tetragonal_along_a": 0.356, "polar_along_c": 0.284, "antipolar_along_c": 0.285}, "mean_stress_in_the_plane_GPa": -0.2}, "gap_eV": {"r²SCAN+rVV10": 3.38, "HSE06": 4.68}}, "uniform_reversal": {"by the tetragonal structure": {"motion": "The threefold oxygens go back through their fluorite sites, and the same layers end polar.", "barrier_meV_per_formula_unit": {"r²SCAN+rVV10": 79.1, "r²SCAN": 76.1, "PBEsol": 74.7, "LDA": 79.7, "HSE06": 68.4}, "polarisation_uC_per_cm2": {"r²SCAN+rVV10": 54.1, "r²SCAN": 51.4, "PBEsol": 54.6, "LDA": 57.6}, "steepest_slope_as_a_field_there_and_back_MV_per_cm": {"r²SCAN+rVV10": [16.5, 19.4], "r²SCAN": [16.5, 16.8], "PBEsol": [16.3, 19.2], "LDA": [17.8, 20.6]}, "reversed_state's_energy_meV_per_formula_unit": {"r²SCAN+rVV10": 2.0, "r²SCAN": 2.1, "PBEsol": 1.9, "LDA": 1.9}, "r²SCAN+rVV10": {"tetragonal_minimum": "a distorted one, in which only 53% of the Hf and Zr that could have eight bonds keep them", "polarisation_normal_to_the_film_uC_per_cm2": 31.6, "anions'_mean_travel_against_the_cations_A": 0.568, "effective_charge_of_an_anion_over_that_travel_e": -1.95, "images": {"charge_switched_uC_per_cm2": [0.0, 7.4, 15.2, 24.0, 34.5, 43.3, 50.7, 63.2, 75.7, 84.9, 93.2, 100.7, 108.3], "energy_meV_per_formula_unit": [0.0, 36.1, 60.0, 69.2, 65.6, 61.9, 70.2, 79.3, 70.1, 43.8, 15.0, 2.0], "largest_force_left_eV_per_A": 0.03}}, "top": {"r²SCAN+rVV10": {"a_b_c_A": [5.229, 5.035, 5.043], "angles_deg": [89.4, 89.8, 89.5], "volume_per_cation_site_A3": 33.19, "by_element": {"Ti": {"coordination": 4.4, "bond_A": 1.908, "bader_charge_e": 2.34}, "Hf": {"coordination": 6.3, "bond_A": 2.118, "bader_charge_e": 2.73}, "O": {"coordination": 3.1, "bond_A": 2.102, "bader_charge_e": -1.35}}, "mean_anion_shifts_from_fluorite_A": {"tetragonal_along_a": 0.325, "polar_along_c": -0.109, "antipolar_along_c": -0.083}, "mean_stress_in_the_plane_GPa": 0.2}, "gap_eV": {"r²SCAN+rVV10": 3.67, "HSE06": 4.97}}}, "with the layers changing roles": {"motion": "The spacer layers turn polar as the polar ones turn into spacers. Halfway is the Pbcn structure, or the tetragonal one where the antipolar shift vanishes.", "barrier_meV_per_formula_unit": {"r²SCAN+rVV10": 74.9, "r²SCAN": 49.0, "PBEsol": 69.6, "HSE06": 39.1}, "HSE06_along_the_band": {"about": "The r²SCAN+rVV10 top is image 5, where the start is 0. HSE06 was run on each inner image whose r²SCAN+rVV10 energy over the start is positive and exceeds 80% of HSE06's at that top, and its highest counts as its top. Its own path wasn't relaxed.", "energy_by_image_meV_per_formula_unit": {"2": 21.1, "3": 35.2, "4": 39.1, "5": 36.4, "6": 35.0, "7": 36.4, "8": 39.0, "9": 35.1, "10": 21.1}}, "polarisation_uC_per_cm2": {"r²SCAN+rVV10": 54.0, "r²SCAN": 51.3, "PBEsol": 54.6, "LDA": 57.6}, "steepest_slope_as_a_field_there_and_back_MV_per_cm": {"r²SCAN+rVV10": [12.4, 12.4], "r²SCAN": [9.4, 9.3], "PBEsol": [11.6, 11.6], "LDA": [14.6, 14.6]}, "reversed_state's_energy_meV_per_formula_unit": {"r²SCAN+rVV10": 0.0, "r²SCAN": 0.0, "PBEsol": 0.0, "LDA": 0.0}, "antipolar_shift_near_halfway_A": {"r²SCAN+rVV10": 0.29, "r²SCAN": 0.31, "PBEsol": 0.28, "LDA": 0.25}, "r²SCAN+rVV10": {"polarisation_normal_to_the_film_uC_per_cm2": 31.5, "anions'_mean_travel_against_the_cations_A": 0.567, "effective_charge_of_an_anion_over_that_travel_e": -1.95, "images": {"charge_switched_uC_per_cm2": [0.0, 8.6, 18.8, 29.6, 39.1, 47.9, 54.5, 60.5, 69.2, 78.5, 89.3, 99.5, 108.0], "energy_meV_per_formula_unit": [0.0, 12.9, 38.5, 61.9, 73.4, 75.3, 75.2, 75.3, 73.3, 61.8, 38.5, 12.9, 0.0], "largest_force_left_eV_per_A": 0.03}}, "top": {"r²SCAN+rVV10": {"a_b_c_A": [5.45, 4.955, 5.115], "angles_deg": [89.5, 86.6, 87.9], "volume_per_cation_site_A3": 34.45, "by_element": {"Ti": {"coordination": 5.3, "bond_A": 1.952, "bader_charge_e": 2.37}, "Hf": {"coordination": 5.9, "bond_A": 2.085, "bader_charge_e": 2.73}, "O": {"coordination": 2.9, "bond_A": 2.077, "bader_charge_e": -1.35}}, "mean_anion_shifts_from_fluorite_A": {"tetragonal_along_a": 0.458, "polar_along_c": 0.035, "antipolar_along_c": 0.281}, "mean_stress_in_the_plane_GPa": -2.3}, "gap_eV": {"r²SCAN+rVV10": 3.84, "HSE06": 5.15}}}, "across the cation planes": {"motion": "The threefold oxygens go on through a plane of cations, by the Pbcm structure. That moves charge the opposite way to the other two routes.", "barrier_meV_per_formula_unit": {"r²SCAN+rVV10": 155.5, "r²SCAN": 168.7, "PBEsol": 156.1, "LDA": 153.3, "HSE06": 181.6}, "polarisation_uC_per_cm2": {"r²SCAN+rVV10": 68.9, "r²SCAN": 70.7, "PBEsol": 68.3, "LDA": 67.5}, "steepest_slope_as_a_field_there_and_back_MV_per_cm": {"r²SCAN+rVV10": [16.6, 17.1], "r²SCAN": [17.4, 17.8], "PBEsol": [17.1, 17.6], "LDA": [18.2, 18.8]}, "reversed_state's_energy_meV_per_formula_unit": {"r²SCAN+rVV10": 0.1, "r²SCAN": 0.1, "PBEsol": 0.1, "LDA": 0.1}, "r²SCAN+rVV10": {"polarisation_normal_to_the_film_uC_per_cm2": 40.2, "anions'_mean_travel_against_the_cations_A": 0.691, "effective_charge_of_an_anion_over_that_travel_e": -2.04, "images": {"charge_switched_uC_per_cm2": [0.0, 8.5, 19.8, 34.2, 50.7, 68.8, 86.9, 103.6, 117.9, 129.3, 137.7], "energy_meV_per_formula_unit": [0.0, 45.5, 93.4, 137.1, 155.3, 137.4, 93.5, 44.3, 10.3, 0.1], "largest_force_left_eV_per_A": 0.03}}, "top": {"r²SCAN+rVV10": {"a_b_c_A": [5.251, 4.951, 4.964], "angles_deg": [91.3, 90.4, 90.2], "volume_per_cation_site_A3": 32.25, "by_element": {"Ti": {"coordination": 5.5, "bond_A": 1.978, "bader_charge_e": 2.34}, "Hf": {"coordination": 6.2, "bond_A": 2.116, "bader_charge_e": 2.72}, "O": {"coordination": 3.1, "bond_A": 2.092, "bader_charge_e": -1.35}}, "mean_anion_shifts_from_fluorite_A": {"tetragonal_along_a": 0.363, "polar_along_c": 0.621, "antipolar_along_c": 0.621}, "mean_stress_in_the_plane_GPa": 1.7}, "gap_eV": {"r²SCAN+rVV10": 3.52, "HSE06": 4.71}}}}, "easiest_uniform_route": {"r²SCAN+rVV10": "with the layers changing roles", "r²SCAN": "with the layers changing roles", "PBEsol": "with the layers changing roles", "LDA": "by the tetragonal structure", "HSE06": "with the layers changing roles"}, "lowest_free_path_found": {"search": "PET-MAD relaxed 14 paths, towards 3 reversed states. The one that was kept, by its r²SCAN+rVV10 top, began as the route across the cation planes, taken by single rows of oxygen. It has 7 high summits in PET-MAD, of which r²SCAN+rVV10 refined 1.", "barrier_meV_per_formula_unit": {"r²SCAN+rVV10": 51.1, "r²SCAN": 52.0, "PBEsol": 47.1, "LDA": 49.5}, "PET-MAD": {"deepest_well_on_the_way_under_both_polar_states_meV_per_formula_unit": 11}, "r²SCAN+rVV10": {"barrier_eV_per_cell": 1.64, "barrier_over_the_lowest_uniform_one": 0.68, "rows_of_oxygen_at_the_top": {"under a fifth of the way": 0, "on their way": 4, "over four fifths of the way": 4}}, "top": {"r²SCAN+rVV10": {"a_b_c_A": [5.184, 5.027, 5.089], "angles_deg": [89.0, 89.8, 90.1], "volume_per_cation_site_A3": 33.15, "by_element": {"Ti": {"coordination": 5.9, "bond_A": 2.017, "bader_charge_e": 2.35}, "Hf": {"coordination": 6.7, "bond_A": 2.133, "bader_charge_e": 2.73}, "O": {"coordination": 3.4, "bond_A": 2.121, "bader_charge_e": -1.35}}, "mean_anion_shifts_from_fluorite_A": {"tetragonal_along_a": 0.291, "polar_along_c": 0.854, "antipolar_along_c": 0.857}, "mean_stress_in_the_plane_GPa": 3.5}, "gap_eV": {"r²SCAN+rVV10": 3.27, "HSE06": 4.53}}}, "changes": {"from": "HfO2 with Ti on 6.25% of the cation sites, stress-free", "the barrier to uniform reversal by the tetragonal structure, in meV per formula unit": {"r²SCAN+rVV10": 1.5, "r²SCAN": 2.7, "PBEsol": 1.7, "LDA": 3.2, "HSE06": 0.4, "methods_agree_on_the_sign": "too close to tell"}, "the barrier to uniform reversal with the layers changing roles, in meV per formula unit": {"r²SCAN+rVV10": 4.6, "r²SCAN": 5.5, "PBEsol": 0.1, "HSE06": 10.0, "methods_agree_on_the_sign": "no"}, "the barrier to uniform reversal across the cation planes, in meV per formula unit": {"r²SCAN+rVV10": 3.0, "r²SCAN": 2.7, "PBEsol": 2.8, "LDA": 4.1, "HSE06": 0.2, "methods_agree_on_the_sign": "too close to tell"}, "the barrier on the lowest free path found, in meV per formula unit": {"r²SCAN+rVV10": -7.0, "PBEsol": -9.4, "LDA": -6.0, "methods_agree_on_the_sign": "yes"}, "the polarisation that reverses by the tetragonal structure, in μC/cm²": {"r²SCAN+rVV10": -0.1, "r²SCAN": -0.1, "PBEsol": 0.0, "LDA": 0.0, "methods_agree_on_the_sign": "too close to tell"}, "the polarisation that reverses across the cation planes, in μC/cm²": {"r²SCAN+rVV10": 0.2, "r²SCAN": 0.1, "PBEsol": 0.0, "LDA": 0.0, "methods_agree_on_the_sign": "too close to tell"}}, "r²SCAN+rVV10_structure_at_the_top_with_the_layers_changing_roles": {"cell_A": [[10.898, -0.098, 0.161], [0.454, 9.899, 0.161], [0.454, -0.098, 10.22]], "fractional_positions": {"Ti": "0.0280 0.9886 0.0133; 0.2210 0.5116 0.2725", "Hf": "0.0191 0.9885 0.5209; 0.9820 0.2335 0.2508; 0.9795 0.2402 0.7586; 0.0254 0.4901 0.0201; 0.0175 0.4880 0.5190; 0.9813 0.7410 0.2548; 0.9787 0.7436 0.7602; 0.2265 0.0136 0.2621; 0.2292 0.0142 0.7654; 0.2692 0.2665 0.0323; 0.2697 0.2578 0.5253; 0.2299 0.5168 0.7605; 0.2703 0.7572 0.0292; 0.2713 0.7550 0.5208; 0.5199 0.9940 0.0206; 0.5176 0.9897 0.5208; 0.4771 0.2464 0.2615; 0.4751 0.2438 0.7610; 0.5249 0.4940 0.0179; 0.5214 0.4892 0.5234; 0.4809 0.7400 0.2565; 0.4754 0.7442 0.7611; 0.7266 0.0098 0.2638; 0.7270 0.0140 0.7605; 0.7734 0.2544 0.0220; 0.7750 0.2541 0.5219; 0.7298 0.5082 0.2636; 0.7321 0.5156 0.7610; 0.7709 0.7593 0.0270; 0.7739 0.7549 0.5212", "O": "0.1503 0.1296 0.1188; 0.0755 0.1110 0.3688; 0.1476 0.1297 0.6213; 0.0698 0.1060 0.8704; 0.0957 0.3791 0.1707; 0.1822 0.3974 0.4196; 0.0942 0.3829 0.6709; 0.1821 0.3970 0.9192; 0.1575 0.6225 0.1275; 0.0746 0.6071 0.3645; 0.1483 0.6299 0.6168; 0.0784 0.6182 0.8698; 0.0903 0.8837 0.1627; 0.1776 0.8900 0.4190; 0.0914 0.8844 0.6740; 0.1810 0.8978 0.9254; 0.4029 0.1318 0.1182; 0.3237 0.1395 0.3659; 0.3986 0.1227 0.6213; 0.3203 0.1472 0.8677; 0.3358 0.3837 0.1798; 0.4312 0.3529 0.4275; 0.3422 0.3718 0.6686; 0.4299 0.3598 0.9251; 0.4131 0.6346 0.1096; 0.3194 0.6301 0.3583; 0.3995 0.6219 0.6217; 0.3255 0.6417 0.8683; 0.3420 0.8725 0.1726; 0.4287 0.8501 0.4238; 0.3385 0.8694 0.6683; 0.4274 0.8622 0.9215; 0.6536 0.1270 0.1186; 0.5724 0.1108 0.3664; 0.6490 0.1288 0.6161; 0.5740 0.1151 0.8679; 0.5921 0.3825 0.1707; 0.6797 0.3899 0.4218; 0.5929 0.3841 0.6762; 0.6855 0.3976 0.9220; 0.6554 0.6274 0.1205; 0.5743 0.6091 0.3671; 0.6518 0.6280 0.6158; 0.5791 0.6170 0.8656; 0.5916 0.8816 0.1701; 0.6772 0.8914 0.4234; 0.5890 0.8847 0.6744; 0.6817 0.8972 0.9227; 0.9102 0.1108 0.1104; 0.8282 0.1330 0.3652; 0.9006 0.1203 0.6218; 0.8224 0.1442 0.8611; 0.8423 0.3620 0.1730; 0.9336 0.3489 0.4210; 0.8447 0.3698 0.6682; 0.9340 0.3547 0.9244; 0.9058 0.6219 0.1170; 0.8292 0.6321 0.3674; 0.9019 0.6219 0.6228; 0.8279 0.6452 0.8663; 0.8352 0.8602 0.1802; 0.9315 0.8518 0.4219; 0.8413 0.8693 0.6692; 0.9363 0.8656 0.9301"}}, "run_times": ["tighter r²SCAN+rVV10 relaxations of the phases in our DFT code, 6 runs (96 atoms): 79 to 382 s each on 8 vCPUs (AMD EPYC, Intel Xeon).", "one route's r²SCAN+rVV10 relaxations and elastic bands in our DFT code, with starts and steps from PET-MAD, 4 runs (96 atoms): 814 to 2,236 s each on 8 vCPUs (Intel Xeon).", "a search for paths with PET-MAD, and its r²SCAN+rVV10 saddles in our DFT code, 2 runs (96 atoms): 1,405 to 1,644 s each on 16 vCPUs (AMD EPYC, Intel Xeon).", "r²SCAN+rVV10 single points in our DFT code, with a search for lower electronic states and Bader charges (96 atoms): 3,283 s on 8 vCPUs (Intel Xeon).", "the phases, bands and saddle relaxed again in r²SCAN, in our DFT code, with steps from PET-MAD (96 atoms): 2,233 s on 8 vCPUs (Intel Xeon).", "tighter r²SCAN relaxations of the phases in our DFT code (96 atoms): 1,000 s on 8 vCPUs (Intel Xeon).", "r²SCAN single points in our DFT code, with a search for lower electronic states (96 atoms): 1,646 s on 8 vCPUs (Intel Xeon).", "the phases, bands and saddle relaxed again in PBEsol, in our DFT code, with steps from PET-MAD (96 atoms): 4,214 s on 8 vCPUs (Intel Xeon).", "tighter PBEsol relaxations of the phases in our DFT code (96 atoms): 495 s on 8 vCPUs (AMD EPYC).", "PBEsol single points in our DFT code, with a search for lower electronic states (96 atoms): 252 s on 8 vCPUs (AMD EPYC).", "the phases, bands and saddle relaxed again in LDA, in our DFT code, with steps from PET-MAD (96 atoms): 1,776 s on 8 vCPUs (Intel Xeon).", "tighter LDA relaxations of the phases in our DFT code (96 atoms): 762 s on 8 vCPUs (Intel Xeon).", "LDA single points in our DFT code, with a search for lower electronic states (96 atoms): 235 s on 8 vCPUs (AMD EPYC).", "HSE06 single points in our DFT code, with a search for lower electronic states (96 atoms): 7,601 s on 16 vCPUs (Intel Xeon).", "r²SCAN+rVV10 single points in our DFT code, with a search for lower electronic states and Berry phases (96 atoms): 3,379 s on 8 vCPUs (Intel Xeon).", "r²SCAN single points in our DFT code, with a search for lower electronic states and Berry phases (96 atoms): 1,669 s on 8 vCPUs (AMD EPYC).", "PBEsol single points in our DFT code, with a search for lower electronic states and Berry phases (96 atoms): 726 s on 8 vCPUs (Intel Xeon).", "LDA single points in our DFT code, with a search for lower electronic states and Berry phases (96 atoms): 1,051 s on 8 vCPUs (Intel Xeon).", "HSE06 single points in our DFT code, with a search for lower electronic states (96 atoms): 85 s on one H100."]}